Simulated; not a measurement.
{"formula": "Er2ZnS4", "space_group": "Pnma", "property": "dielectric response", "method": {"name": "r²SCAN perturbation theory, at 0 K", "program": "our DFT code", "known_error": "In our tests against measurements, in r²SCAN, electronic permittivities of main-group and closed-shell compounds were typically 4% too high (65 crystals), and static ones under 20 were 4% off (85, mostly measured at room temperature), but no tested crystal had 4f in the core without being an oxide."}, "notes": ["The indices and the reflectance, at normal incidence, hold well below the gap and above the vibrations, and the polarisability is by Clausius and Mossotti's relation. A single permittivity is a mean over directions, and the single index and the reflectance follow from the mean electronic permittivity. The principal indices are listed lowest first, and the birefringence is their spread.", "Tensors have x along a and y in the plane of a and b, and a Born tensor is that of the atom at its site's listed position, with a row for each direction of the field. An element's sites are numbered in the structure's order.", "The listed frequencies are harmonic, at Γ and transverse, with each degenerate set given once. Stability away from Γ wasn't calculated.", "The remaining notes are on the crystal's structure and ground state.", "Er is calculated as trivalent, with its 4f electrons held in the core, so their moment and levels are left out. Its PAW file is pslibrary's, regenerated with an added f projector that was set by agreement with VASP.", "The gap in r²SCAN is usually too narrow, but the 4f levels that are left out, above all Pr's and Tb's, can really lie inside a wide gap, and make the real one narrower still."], "caution": "The crystal's structure or ground state is in some doubt; see the notes after the results.", "values": {"static_permittivity": 13.3, "electronic_permittivity": 5.5, "ionic_permittivity": 7.76, "refractive_index": 2.34, "principal_refractive_indices": [2.335, 2.348, 2.351], "birefringence": 0.016, "reflectance_below_the_gap": 0.162, "electronic_polarisability_Å3_per_formula_unit": 23.4, "static_permittivity_tensor": [[13.5, 0, 0], [0, 14.3, 0], [0, 0, 12.0]], "electronic_permittivity_tensor": [[5.45, 0, 0], [0, 5.51, 0], [0, 0, 5.53]], "born_charges_e": [{"site": "Er1", "mean": 3.74, "tensor": [[3.57, -0.62, 0.2], [-0.57, 4.14, -0.5], [0.22, -0.41, 3.5]]}, {"site": "Er2", "mean": 4.17, "tensor": [[4.55, 0, 0.18], [0, 4.18, 0], [0.1, 0, 3.78]]}, {"site": "Zn", "mean": 1.88, "tensor": [[1.63, 0, 0], [0, 1.71, 0], [0, 0, 2.3]]}, {"site": "S1", "mean": -2.46, "tensor": [[-2.8, 0, 0.72], [0, -2.24, 0], [0.72, 0, -2.34]]}, {"site": "S2", "mean": -2.39, "tensor": [[-2.27, 0, -0.04], [0, -2.2, 0], [-0.05, 0, -2.69]]}, {"site": "S3", "mean": -2.47, "tensor": [[-2.34, 0.18, -0.3], [0.15, -2.79, 0.62], [-0.32, 0.65, -2.27]]}], "infrared_active_frequencies_cm-1": [51, 54, 64, 70, 74, 78, 83, 87, 88, 97, 111, 142, 145, 153, 163, 177, 194, 200, 203, 221, 222, 223, 224, 230, 231, 234, 241, 248, 276, 310, 314, 328, 339, 348, 349], "permittivity_that_each_adds": [0.01, 0.09, 0.01, 0.14, 0.05, 0.22, 0.1, 0.01, 0.04, 0.04, 0.26, 0.36, 0.27, 0.25, 0.15, 0.03, 0.68, 1.39, 1.62, 0.43, 0.71, 0.11, 0.0, 0.01, 0.0, 0.0, 0.09, 0.0, 0.28, 0.19, 0.09, 0.04, 0.02, 0.07, 0.01], "other_optical_frequencies_cm-1": [40, 49, 56, 59, 64, 76, 77, 79, 79, 100, 101, 105, 121, 125, 141, 146, 148, 191, 196, 206, 206, 209, 218, 219, 220, 220, 220, 224, 230, 236, 236, 242, 249, 254, 258, 270, 271, 290, 292, 293, 295, 302, 328, 333, 361, 372], "highest_polar_longitudinal_frequency_cm-1": 370}, "structure": {"cell": {"a": 13.372, "b": 7.791, "c": 6.27}, "sites": [["Er", "4a", 0, 0, 0], ["Er", "4c", 0.2343, 0.25, 0.4956], ["Zn", "4c", 0.4083, 0.25, 0.9117], ["S", "4c", 0.0701, 0.25, 0.7434], ["S", "4c", 0.4098, 0.25, 0.2751], ["S", "8d", 0.1681, 0.5132, 0.2443]], "relaxed_in": "r²SCAN", "starting_structure": "a calculated one from the Materials Project"}, "ground_state": {"method": "r²SCAN", "program": "our DFT code", "energy_above_hull_meV_per_atom": 13, "magnetic_order_without_4f_moments": "none"}, "notes_on_the_results": {"notes": ["Of the 7.76 that the ions add to the mean permittivity, 1.62 comes from the vibration at 203 cm⁻¹ (kinetic energy 67% S, 17% Zn and 15% Er), 1.39 from that at 200 cm⁻¹ (77% S and 19% Er) and 0.71 from that at 222 cm⁻¹ (80% S and 14% Zn). The lowest vibration that adds 0.1 or more is at 70 cm⁻¹ (87% Er), and adds 0.14. The polar vibrations' mean frequency, weighted by what each adds and taken over inverse squares, is 161 cm⁻¹. That leaves out those under 64 cm⁻¹, which together add only 0.10.", "The lowest optical vibration's kinetic energy is 79% Er and 17% S, and the highest one's 93% S.", "The structure's symmetry forbids piezoelectricity.", "The remaining notes are on the crystal's structure and ground state.", "Learned potentials relaxed some other structures of this formula and put them higher, and DFT didn't calculate them, so one may still be lower."]}, "run_times": {"this_property": ["Our DFT code, r²SCAN DFPT Γ-point phonons, permittivity and Born charges with their ground state (28 atoms, 24 k-points, 192-point k-mesh for the field's response in a reduced basis): 3.4 min on one H100 GPU."]}}